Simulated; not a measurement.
{"what": "the O 1s XPS line at a defect", "defect": "interstitial H", "place": "1.0 Å into the amorphous InGaZnO₄ from interface 1, amorphous InGaZnO₄ under amorphous SiO₂", "stack": "amorphous SiO₂ on amorphous InGaZnO₄", "series": ["XPS lines: interstitial H in a stack of amorphous SiO₂ on amorphous InGaZnO₄, by its depth at interface 1, amorphous InGaZnO₄ under amorphous SiO₂"], "model": "The clean cell has 245 atoms and is 11.0 × 11.0 Å in the plane. It repeats 14 Å of amorphous InGaZnO₄ and 12 Å of amorphous SiO₂, with no vacuum. The periodic stack has 14 Å of amorphous InGaZnO₄ and 12 Å of amorphous SiO₂, with two abrupt interfaces and no hydrogen. Both glasses were melted and quenched together, with walls to keep their cations from mixing, on the learned potential NEP89, and then annealed on the learned potential PET-MAD, while a restraint kept the layers from polarising along the normal. This one was chosen from 8 that r²SCAN relaxed, by their energies, gaps, built-in fields and odd coordinations. r²SCAN aged it by keeping whichever of 644 local disturbances lowered it, and relaxed its atoms and its period at a fixed area. The disorder of so small a cell leaves a built-in field of about 0.6 V/nm in the amorphous SiO₂, in r²SCAN. It is one model of many possible local structures.", "method": "XPS binding energies by ΔSCF in VASP 6.6.1, with plane waves to 420 eV and PAW potentials, in the screened hybrid HSE06, the meta-GGA r²SCAN and the GGA PBEsol, each self-consistent. A binding energy is the total energy with one core electron taken from one atom, less the ground state's, with the atoms held. The valence electrons relax about the hole. The hole is spherical and has no spin, and the other core electrons are frozen, so there are no multiplets, spin–orbit splittings, satellites or widths. The structures were relaxed beforehand in our DFT code's HSE06. The runs have the one k-point (¼, ¼, ¼). The electron leaves the cell, and the hole's periodic images are removed by this study's own solution of Komsa and Pasquarello's model, with the layers' calculated optical permittivities. That leaves a lone hole at its nearest interface, with the thick layer on each side going on for ever, and with any layer of under 8.5 Å between them as it is. No layer has free carriers. The defect has the lowest form that a search found near its site, from starts that were built by rule or proposed by learned potentials. It's named as it was built, and its bonds show what it became. Only a few of the added and near atoms have a hole. Most near ones were picked for a bond to an added atom or for the largest change of their potential in our DFT code, so they aren't typical. Each charge has the spin that a search for lower electronic states found in our DFT code, and keeps it with the hole. Of the charges that stayed at the defect, those given are up to three that HSE06 has lowest as the Fermi level crosses the upper half of the gap of amorphous InGaZnO₄, with the one at its top, and the neutral one of a bare O vacancy. None under −4 was tried, and those over +4 only for some impurities and added protons. The defect's own images are removed by that model too, with static permittivities, and its cell is lined up with the clean stack at the far atoms. The PAW files are Ga_d, H, In_d, O, Si_GW and Zn. VASP's warning from BRMIX comes once, as a charged cell's run starts from neutral atoms' densities, and is harmless there. Where mixing didn't settle, a run went on by direct minimisation, and any error from FEXCP is that first try's.", "known_errors": "Against measurements, this study's HSE06 values (r²SCAN's at metals) were off on average by 0.32 eV (28.4%) in 55 shifts of atoms at interfaces or defects (with the right sign in 50 of the 51 of 0.3 eV or more), 0.33 eV (12.1%) in 16 shifts between layers (with the right sign in 16 of the 16 of 0.3 eV or more) and 0.42 eV (42% of a typical shift of 1 eV) in 38 lines counted from another element's or from a metal's Fermi level. Our marks are 25% with nine right signs in ten for each of the first two groups, and 0.5 eV for the third. By those, the first misses. Without GeO₂'s values, whose miss led us to change Ge's PAW file, the first group was 0.29 eV (26.6%) off, and the first misses. 49 more measured values have no calculated one. A measured peak's assignment to a bonding is itself often inferred, and some were measured on another shell, as Ga's and Ge's 3d. Of the shifts in the first two groups, O's 12 were 0.50 eV (32.1%) off. As a test of the frozen core, HSE06's shifts between gas molecules were set against all-electron ΔSCF in PySCF: O 1s was, on average over 15 shifts, 0.02 eV (1%) off. In r²SCAN, a cell of twice the area moved six shifts in three clean stacks by up to 0.04 eV (4% of a shift of 1 eV), and a 4 × 4 mesh of k-points by up to 0.01. A shift between two layers includes this model's interface dipole. Its error can only be judged from the band offsets, which have the functional's own error too. In our DFT code's HSE06 its barrier for holes from amorphous InGaZnO₄ into amorphous SiO₂, as a mean over its interfaces, is 0.81 eV (51%) under one laboratory's measurement. Over this study's defects the size checks average 0.02, 0.03 and 0.07 eV at charges 0, ±1 and ±2 (about 9, 3 and 6% of the initial-state changes), though far-reaching forms have none. At ±3 and ±4, where few have one, the correction for the defect's images averages 0.4 eV (25%). No higher charge has one, so those are the least sure. ", "notes": ["With the defect in charge +1, 6 bonds beyond the defect's own atoms have formed or broken, so the changes include a rearrangement of the stack."], "conventions": "A shift is positive where the binding energy is higher, and counts from a layer's mean line in the clean stack: O 1s from that of the amorphous InGaZnO₄. A mean line is that of the layer's regular inner atoms, with their mean initial state and the mean screening of up to three of them. A shift's initial-state part is that of the core's Kohn–Sham level in the ground state, and its final-state part is the rest, which comes from how the hole is screened. Each binding energy is calculated as a difference from the same line in a gas, and put on an absolute scale by the measured O 1s at 539.9 eV in H₂O (as given in Huang, J. Chem. Theory Comput., 20, 7990, 2024). A shift uses no measured value. The valence edge of amorphous InGaZnO₄ is its bulk's, at the layer's middle in the clean stack, in each functional's own bands, and a crystal's includes spin–orbit coupling. Its distance from this cell's last filled level is our DFT code's, with r²SCAN's for PBEsol. A measurement from the Fermi level is higher by that level's height over the edge. An IAO charge is an atom's charge in our DFT code's intrinsic atomic orbitals, in HSE06, without the hole. Atoms keep their numbers in the clean stack. A depth counts from the plane that divides two layers, which an interface's own atoms can lie on either side of. Interface 1 is amorphous InGaZnO₄ under amorphous SiO₂. Interface 2 is amorphous InGaZnO₄ over amorphous SiO₂. Added atoms follow the last. A change is an atom's binding energy with the defect, less its own in the clean stack. Places in Å count from the defect's centre, with z across the layers. A size check is what a cell of twice the area, relaxed again, would add to a line's initial-state part, going by the potential at that atom in our DFT code's HSE06. The values don't include it.", "mean_lines_of_the_clean_stack": [{"line": "O 1s", "layer": "amorphous InGaZnO₄", "inner_atoms": 48, "of_which_a_hole_counts_in_the_mean": 3, "shift_eV": "the zero", "O 1s binding energy from the valence edge of amorphous InGaZnO₄, eV": {"HSE06": 527.8, "r²SCAN": 528.65, "PBEsol": 529.04}, "standard_deviation_of_their_initial_state_shifts_in_PBEsol_eV": 0.29, "slope_of_the_layer's_initial_state_shifts_along_z_in_PBEsol_eV_per_nm": -0.1, "part of the line that is screening by the other layers, in the continuum model, eV": 0.04}, {"line": "O 1s", "layer": "amorphous SiO₂", "inner_atoms": 37, "of_which_a_hole_counts_in_the_mean": 3, "shift_eV": {"HSE06": 1.6, "r²SCAN": 1.64, "PBEsol": 1.53}, "O 1s binding energy from the valence edge of amorphous InGaZnO₄, eV": {"HSE06": 529.41, "r²SCAN": 530.29, "PBEsol": 530.57}, "standard_deviation_of_their_initial_state_shifts_in_PBEsol_eV": 0.22, "slope_of_the_layer's_initial_state_shifts_along_z_in_PBEsol_eV_per_nm": 0.53, "part of the line that is screening by the other layers, in the continuum model, eV": -0.09}], "the_same_atoms_in_the_clean_stack": [{"atom": "O176", "place": "0.8 Å into the amorphous InGaZnO₄ from interface 1", "bonds_angstrom": {"Si147": 1.667, "Ga11": 2.045, "In30": 2.194}, "bond_angles_degrees": [109, 123, 127], "iao_charge": -0.86, "O 1s shift, eV": {"HSE06": 0.61, "r²SCAN": 0.61, "PBEsol": 0.52}, "parts_of_PBEsol's_shift_eV": {"initial_state": -0.12, "final_state": 0.64}}, {"atom": "O107", "place": "1.7 Å into the amorphous SiO₂ from interface 1", "bonds_angstrom": {"Si149": 1.569, "In30": 1.995}, "bond_angles_degrees": [129], "iao_charge": -0.91, "O 1s shift, eV": {"HSE06": -0.28, "r²SCAN": -0.24, "PBEsol": -0.28}, "parts_of_PBEsol's_shift_eV": {"initial_state": -1.37, "final_state": 1.09}}], "with_the_defect": [{"charge": "+1", "net_spin_moment_mu_B": 0, "Fermi levels at which our DFT code's HSE06 has it lowest of the charges that stayed at the defect, in eV over the valence edge of amorphous InGaZnO₄ where that layer comes nearest, in a gap of 2.62 eV": [0.0, 2.62], "place": "at interface 1", "new_bonds_angstrom": {"In30–O184": 2.16, "Zn53–O123": 2.22, "Zn54–O108": 2.17, "O176–H246": 1.0}, "broken_bonds_angstrom": {"In25–O184": 2.84, "In30–O176": 3.51, "Zn54–O61": 3.13}, "atoms_with_a_hole": [{"atom": "O176", "which": "bonded to the added H", "place": "0.6 Å into the amorphous InGaZnO₄ from interface 1", "bonds_angstrom": {"H246": 1.004, "Si147": 1.679, "Ga11": 2.154}, "bond_angles_degrees": [111, 120, 128], "iao_charge": -0.79, "O 1s shift, eV": {"HSE06": 2.0, "r²SCAN": 1.99, "PBEsol": 1.78}, "parts_of_PBEsol's_shift_eV": {"initial_state": 0.44, "final_state": 1.34}, "change_eV": {"HSE06": 1.39, "r²SCAN": 1.38, "PBEsol": 1.27}, "parts_of_PBEsol's_change_eV": {"initial_state": 0.56, "final_state": 0.71}, "size_check_eV": 0.07}, {"atom": "O107", "which": "1.5 Å from the defect's centre", "place": "1.1 Å into the amorphous SiO₂ from interface 1", "bonds_angstrom": {"Si149": 1.601, "In30": 2.011}, "bond_angles_degrees": [136], "iao_charge": -0.9, "O 1s shift, eV": {"HSE06": 1.03, "r²SCAN": 1.04, "PBEsol": 0.95}, "parts_of_PBEsol's_shift_eV": {"initial_state": -0.11, "final_state": 1.06}, "change_eV": {"HSE06": 1.31, "r²SCAN": 1.28, "PBEsol": 1.22}, "parts_of_PBEsol's_change_eV": {"initial_state": 1.26, "final_state": -0.04}, "size_check_eV": 0.05}], "near_atoms_angstrom": {"H246": [0.0, 0.0, 0.0], "O176": [-0.77, 0.13, -0.63], "O107": [1.05, -0.37, 1.07], "Si147": [-2.23, -0.18, 0.15], "O135": [-1.92, -0.18, 1.73], "Si149": [1.77, 0.92, 1.69], "O194": [1.54, 2.15, 0.65], "In30": [1.62, -2.2, 0.47], "Ga11": [-0.46, 0.96, -2.59], "O61": [0.99, 0.0, -3.07], "O223": [-2.77, -1.63, -0.37], "O65": [-0.5, 2.68, -1.83], "O66": [-3.16, 1.04, -0.38], "O123": [2.85, -1.47, -1.25], "Ga1": [0.52, 3.39, -0.38], "O127": [0.09, -3.45, 1.08], "O202": [0.73, -3.3, -1.33]}, "PBEsol's initial-state changes of the near atoms' lines, with no hole, eV": {"O176 1s": 0.56, "O107 1s": 1.26, "Si147 2p": 0.3, "O135 1s": 0.34, "Si149 2p": 0.74, "O194 1s": 0.52, "In30 3d": 0.61, "Ga11 2p": 0.1, "O61 1s": -0.09, "O223 1s": 0.19, "O65 1s": 0.23, "O66 1s": 0.17, "O123 1s": 0.41, "Ga1 2p": 0.18, "O127 1s": 0.25, "O202 1s": 0.2}}], "agreement_of_the_functionals_on_the_changes": {"margin": 0.1, "all methods": {"on_each_atom's_sign": {"agree": 2, "disagree": 0}, "on_each_pair's_order": {"agree": 0, "disagree": 0, "too_close_to_tell": 1}}, "r²SCAN against HSE06": {"on_each_atom's_sign": {"agree": 2, "disagree": 0}, "on_each_pair's_order": {"agree": 0, "disagree": 0, "too_close_to_tell": 1}, "mean_difference": -0.02, "mean_absolute_difference_as_percent_of_the_mean_size": 1.5, "mean_absolute_difference_in_changes_between_atoms_as_percent_of_their_mean_size": null}, "PBEsol against HSE06": {"on_each_atom's_sign": {"agree": 2, "disagree": 0}, "on_each_pair's_order": {"agree": 0, "disagree": 0, "too_close_to_tell": 1}, "mean_difference": -0.105, "mean_absolute_difference_as_percent_of_the_mean_size": 7.8, "mean_absolute_difference_in_changes_between_atoms_as_percent_of_their_mean_size": null}}, "median minutes for one hole on 32 CPUs, with each functional starting from the last one's orbitals": {"PBEsol": 7.0, "r²SCAN": 6.8, "HSE06": 71.4}, "run_times": ["single points of the ground state in VASP, in PBEsol, then r²SCAN, then HSE06, 2 runs (245 to 246 atoms): 4,713 to 5,508 s each on 32 vCPUs (AMD EPYC, Intel Xeon).", "single points with a core hole in VASP, in PBEsol, then r²SCAN, then HSE06, 10 runs (245 to 246 atoms): 3,908 to 8,041 s each on 32 vCPUs (AMD EPYC, Intel Xeon)."]}